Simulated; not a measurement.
{"formula": "Y2Ni5P3", "space_group": "Cmc2_1", "property": "plasma frequency and Fermi velocity", "method": {"name": "r²SCAN", "program": "The DFT code and BoltzTraP2 26.3.1", "known_error": "In our tests on 28 metals, its plasma frequencies missed the measured ones by 13% in the median and were mostly too high, most of all in the magnets Fe and FeSn, at 1.7 and 2.6 times the measured."}, "notes": ["BoltzTraP2 interpolated the bands from 351 irreducible k-points. The sums over the Fermi surface are at 300 K, without spin–orbit coupling. The plasma frequency is Drude's, unscreened. All electrons are taken to have one mean free path λ, which isn't calculated. Correlations that make electrons heavier are left out."], "structure": {"cell": {"a": 3.748, "b": 23.11, "c": 6.662}, "sites": [["Y", "4a", 0, 0.0503, 0], ["Y", "4a", 0, 0.3412, 0.1654], ["Ni", "4a", 0, 0.0674, 0.5847], ["Ni", "4a", 0, 0.2137, 0.9808], ["Ni", "4a", 0, 0.2191, 0.3585], ["Ni", "4a", 0, 0.3467, 0.6695], ["Ni", "4a", 0, 0.4434, 0.8434], ["P", "4a", 0, 0.1231, 0.3316], ["P", "4a", 0, 0.2528, 0.6714], ["P", "4a", 0, 0.4698, 0.1857]], "relaxed_in": "r²SCAN", "starting_structure": "a calculated one from the Alexandria database"}, "values": {"plasma_frequency_eV": 2.25, "rms_fermi_velocity_1e5_m_per_s": 2.42, "resistivity_times_mean_free_path_1e-16_ohm_m2": 24.6, "lowest_plasma_frequency_eV": 1.17, "highest_plasma_frequency_eV": 3.06, "resistivity_times_mean_free_path_along_best_axis_1e-16_ohm_m2": 13.7, "resistivity_times_mean_free_path_along_worst_axis_1e-16_ohm_m2": 79.1}, "ground_state": {"method": "r²SCAN", "program": "dft", "energy_above_hull_meV_per_atom": 77, "magnetic_order": "none"}, "notes_on_the_results": {"notes": ["The plasma frequency is 3.06 eV along a, 2.11 along c and 1.17 along b, with a root mean square of 2.25. On their own k-mesh, these sums have 0.48 states per eV and atom at the Fermi level.", "The resistivity times λ is 13.7 × 10⁻¹⁶ Ω m² along a, 27.8 along c and 79.1 along b, with a harmonic mean of 24.6."]}, "run_times": {"this_property": ["r²SCAN single point with band energies, 5 runs (20 atoms, 240 k-points): from 40 s (bands at 71 k-points) to 2.8 min (bands at 320 k-points) on 16 vCPUs (Intel Xeon), summing to 9.2 min.", "BoltzTraP2, band interpolation and Boltzmann transport, 3 runs (20 atoms, 11 bands): from 3 s (71 irreducible k-points) to 4 s (351 irreducible k-points) on 4 vCPUs (AMD EPYC), summing to 10 s.", "Together these used 2.5 vCPU-hours."]}}